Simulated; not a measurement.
{"guest": "W", "face": "IrAl(110)", "about": "W in place of Ir, from the face inwards. That bears on whether it gathers at the face of a growing film of IrAl, or is buried in it. The face was cut from the crystal with a = 3.01 Å, with Al and Ir outermost.", "method": "Plane-wave PAW DFT in VASP 6.6.1, with its usual datasets at 450 eV. rev-vdW-DF2 made the structures, from the proposals of the learned potential PET-MAD. RPBE, BEEF-vdW and r²SCAN+rVV10 are single points on those, with all lengths scaled to each one's own lattice. The face is an ideal one, in a small cell with no other defect, and energies are electronic unless they say otherwise. The slab is Al24Ir24, 10.8 Å thick with its lowest 16 atoms held, in a cell of 0.51 nm² by 24.1 Å. Its k-mesh is 3×3 for structures and 5×5 for energies, which are extrapolated from a Gaussian smearing of 0.2 eV, and have a dipole correction. The slab's runs have no spin, and each state was tested for a magnet from one start in rev-vdW-DF2. Against rev-vdW-DF2's, lengths are +0.8% in RPBE, +0.5% in BEEF-vdW, -0.5% in r²SCAN+rVV10. The guest is counted from solid W, and the atom that it replaces from solid Ir, which needn't be in equilibrium with this compound.", "search": "One Ir atom was replaced in each of 3 of its planes. At each site, PET-MAD relaxed 32 starts up to 1.5 Å off the site, and DFT the lowest one or two that stayed within 2.4 Å of it and left the other atoms on theirs. Any structure in which whole planes of the film had slid was set aside, even if lower, since these values are for the unfaulted film. The guest may be lower between the atoms, on top of the face, or where a neighbour has filled the site, none of which is sought here, and nor is any barrier.", "known_errors": ["Our check against measurements, mostly quoted ones, had only lone atoms in pure metals, with no halogen and only two on a lattice site. It added the interstitials' zero-point energies. For the deepest H's energy against the enthalpy of solution in the bulk, in 14 cases (H), rev-vdW-DF2 was off by a mean 0.11 eV (24% of their mean size), and by 21% in the changes between them, which met our mark. The first figure is 42% in RPBE, 52% in BEEF-vdW and 23% in r²SCAN+rVV10. For the face's state against the deepest, beside the enthalpy of segregation, in 15 cases (C, S, Si and H), rev-vdW-DF2 was off by a mean 0.29 eV (23% of their mean size), and by 56% in the changes between them, which missed our mark. The first figure is 25% in RPBE, 25% in BEEF-vdW and 30% in r²SCAN+rVV10. Those on a lattice site were off by 0.70 eV (50%) and 0.75 eV (79%), against measurements that we had marked beforehand as weak.", "In random samples, the differences between a case's states and tops moved by a mean 0.01 eV (1% of their mean size) and at most 0.10 eV, in 174 cases, with two more k-points each way in rev-vdW-DF2. Lone atoms' formation energies then moved by a mean 0.01 eV (1% of their mean size) and at most 0.14 eV, in 171 cases. The Bader charges' grid wasn't tested.", "Our DFT code, a second code with its own datasets, differed on the energies between states and tops by a mean 0.02 eV (1% of their mean size) and at most 0.14 eV, in 122 cases, and in r²SCAN+rVV10 by a mean 0.02 eV (1% of their mean size) and at most 0.15 eV, in 122 cases. It didn't repeat the formation energies.", "On lattice sites, a larger slab moved those differences in rev-vdW-DF2 by a mean 0.11 eV (13% of their mean size) and at most 0.53 eV, in 18 cases, and the formation energies by a mean 0.09 eV (5% of their mean size) and at most 0.59 eV, in 20 cases.", "Between the atoms, a larger slab moved those differences in rev-vdW-DF2 by a mean 0.08 eV (4% of their mean size) and at most 0.37 eV, in 9 cases, and the formation energies by a mean 0.05 eV (4% of their mean size) and at most 0.20 eV, in 9 cases.", "With three times the starts, on the same potential, 1 of 119 states and 1 of 15 tops were new or over 0.05 eV lower."], "sites": [{"site_under_the_outermost_atoms_Å": 0.3, "the_guest_lies": "in the site", "formation_energy_eV": {"rev-vdW-DF2": 2.45, "RPBE": 2.49, "BEEF-vdW": 2.61, "r²SCAN+rVV10": 2.65, "range": "0.20 eV, 8% of their mean size", "signs": "agree"}, "energy_over_that_at_4.4_Å_eV": {"rev-vdW-DF2": -0.51, "RPBE": -0.46, "BEEF-vdW": -0.35, "r²SCAN+rVV10": -0.62, "range": "0.27 eV, 56% of their mean size", "signs": "agree"}, "in_rev-vdW-DF2": {"move_off_the_site_Å": 0.13, "height_over_the_clean_face's_outermost_atoms_Å": -0.13, "nearest_neighbours_Å": {"Ir": [2.66, 2.66, 3.02, 3.02], "Al": [2.69, 2.69, 2.82, 2.82, 2.82, 2.82]}, "bader_charge_e": -0.08, "largest_move_of_a_film_atom_Å": 0.35, "it_and_its_neighbours_Å": "W 0.00 0.00 -0.13; Ir -2.17 1.53 -0.26; Ir 2.17 -1.53 -0.26; Al 1.21 -0.85 -2.37; Al -1.21 0.85 -2.37; Al -2.63 -0.98 0.08; Al -0.04 -2.81 0.08; Al 0.04 2.81 0.08; Al 2.63 0.97 0.08; Ir 1.22 1.72 -2.29; Ir -1.22 -1.72 -2.29"}}, {"site_under_the_outermost_atoms_Å": 2.3, "the_guest_lies": "in the site", "formation_energy_eV": {"rev-vdW-DF2": 2.88, "RPBE": 2.87, "BEEF-vdW": 2.95, "r²SCAN+rVV10": 3.15, "range": "0.28 eV, 9% of their mean size", "signs": "agree"}, "energy_over_that_at_4.4_Å_eV": {"rev-vdW-DF2": -0.08, "RPBE": -0.08, "BEEF-vdW": -0.01, "r²SCAN+rVV10": -0.12, "range": "0.11 eV, of values near zero", "signs": "too near zero to tell"}, "in_rev-vdW-DF2": {"move_off_the_site_Å": 0.33, "height_over_the_clean_face's_outermost_atoms_Å": -2.03, "nearest_neighbours_Å": {"Ir": [2.45, 2.93, 2.99, 2.99], "Al": [2.65, 2.65, 2.74, 2.74, 2.78, 2.78, 2.8, 2.8]}, "bader_charge_e": -0.33, "largest_move_of_a_film_atom_Å": 0.32, "it_and_its_neighbours_Å": "W 0.00 0.00 -2.03; Ir -1.03 -1.45 -0.33; Al 0.09 -2.63 -2.32; Al -2.51 -0.79 -2.32; Al 0.06 2.73 -2.22; Al 2.56 0.97 -2.22; Al 1.26 -0.78 -4.38; Al -1.16 0.93 -4.38; Al -1.19 1.17 0.23; Al 1.50 -0.73 0.23; Ir 1.33 1.88 -0.23; Ir -2.36 1.81 -2.35; Ir 2.49 -1.62 -2.35"}}, {"site_under_the_outermost_atoms_Å": 4.4, "the_guest_lies": "in the site", "formation_energy_eV": {"rev-vdW-DF2": 2.96, "RPBE": 2.96, "BEEF-vdW": 2.96, "r²SCAN+rVV10": 3.27, "range": "0.31 eV, 10% of their mean size", "signs": "agree"}, "in_rev-vdW-DF2": {"move_off_the_site_Å": 0.06, "height_over_the_clean_face's_outermost_atoms_Å": -4.37, "nearest_neighbours_Å": {"Al": [2.62, 2.62, 2.62, 2.62, 2.63, 2.63, 2.65, 2.65], "Ir": [2.99, 2.99, 3.03, 3.03, 3.06, 3.06]}, "bader_charge_e": -1.38, "largest_move_of_a_film_atom_Å": 0.07, "it_and_its_neighbours_Å": "W 0.00 0.00 -4.37; Al -2.47 -0.87 -4.38; Al 0.00 2.62 -4.38; Al 2.47 0.87 -4.38; Al 0.00 -2.62 -4.38; Al 1.22 -0.87 -6.53; Al -1.23 0.87 -6.53; Al 1.23 -0.87 -2.20; Al -1.23 0.87 -2.19; Ir -1.24 -1.75 -2.30; Ir 1.24 1.76 -2.30; Ir 2.47 -1.75 -4.41; Ir -2.47 1.75 -4.41; Ir 1.24 1.75 -6.55; Ir -1.24 -1.75 -6.55"}}], "run_times": ["rev-vdW-DF2 single points on a crystal at several volumes in VASP, 3 runs (1 to 2 atoms): 359 to 403 s each on 16 vCPUs (AMD EPYC).", "RPBE single points on a crystal at several volumes in VASP, 3 runs (1 to 2 atoms): 21 to 35 s each on 16 vCPUs (AMD EPYC).", "BEEF-vdW single points on a crystal at several volumes in VASP, 3 runs (1 to 2 atoms): 226 to 438 s each on 16 vCPUs (AMD EPYC, Intel Xeon).", "r²SCAN+rVV10 single points on a crystal at several volumes in VASP, 3 runs (1 to 2 atoms): 80 to 107 s each on 16 vCPUs (AMD EPYC).", "a search with the learned potential PET-MAD, 4 runs (48 atoms): 33 to 55 s each on 16 vCPUs (AMD EPYC).", "rev-vdW-DF2 relaxation of a slab in VASP, with the learned potential PET-MAD choosing the steps, 5 runs (48 atoms): 361 to 588 s each on 16 vCPUs (AMD EPYC).", "rev-vdW-DF2 single point on a slab in VASP, with Bader's charges by critic2, 4 runs (48 atoms): 282 to 451 s each on 16 vCPUs (AMD EPYC, Intel Xeon).", "RPBE, BEEF-vdW and r²SCAN+rVV10 single points on a slab in VASP, 4 runs (48 atoms): 1,348 to 1,588 s each on 16 vCPUs (AMD EPYC, Intel Xeon).", "rev-vdW-DF2 test for spin in VASP, 4 runs (48 atoms): 548 to 797 s each on 16 vCPUs (AMD EPYC, Intel Xeon)."]}